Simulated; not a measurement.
{"formula": "MgTiO3", "space_group": "R-3", "property": "surface energy and band edges", "of": {"face": "(1 0 -1 4)", "termination": "O, with 2 O at 0.74 Å beneath it as cut"}, "method": {"name": "r²SCAN on a slab, with HSE06 for the band edges that are marked so", "program": "dft", "known_error": "In our tests on ten faces, ionisation energies were on average 0.4 eV off in HSE06 and 0.8 in r²SCAN, and up to 1.1 and 1.7 too low (MgO), and seven faces' affinities 0.3 and 0.4 eV off on average, and up to 0.9 and 1.2; the surface energy is untested."}, "notes": ["The band edges are the crystal's own, and leave out the face's states in the gap.", "The cut parts a slightly buckled plane of atoms, and a face that ends in the whole plane can have very different values.", "The cut breaks 15.9 Mg–O (2.05 to 2.15 Å) and 5.3 Ti–O (2.10 Å) bonds per nm², for the two new faces together.", "The slab is bare and stoichiometric. A learned potential (PET-OMat) chose its cut and starting positions, from which r²SCAN relaxed it, with its middle held. A reconstruction may have been missed.", "The remaining notes are on the crystal's structure and ground state.", "In a wide-gap oxide of Ti, V, Nb, Ta, Mo or W, the gap in r²SCAN is typically 0 to 15% below the measured edge of absorption, by our tests."], "values": {"surface_energy_J_per_m2": 1.16, "ionisation_energy_eV": 7.64, "electron_affinity_eV": 3.59, "ionisation_energy_hse06_eV": 8.41, "electron_affinity_hse06_eV": 3.1, "gap_at_face_eV": 3.63, "filled_surface_states_above_valence_top_eV": 0.42, "tensile_surface_stress_averaged_over_directions_N_per_m": 1.5, "outer_atoms_move_out_from_slab_middle_A": {"O": -0.07}}, "structure": {"cell": {"a": 5.054, "c": 13.879}, "sites": [["Mg", "6c", 0, 0, 0.1454], ["Ti", "6c", 0, 0, 0.356], ["O", "18f", 0.0177, 0.3717, 0.92]], "relaxed_in": "r²SCAN", "starting_structure": "a measured one from the Crystallography Open Database", "slab": {"atoms": 60, "thickness_A": 16.3, "surface_cell": {"a": 5.05, "b": 7.45, "gamma": 90.0}}}, "ground_state": {"method": "r²SCAN", "program": "dft", "energy_above_hull_meV_per_atom": 0, "magnetic_order": "none"}, "run_times": {"this_property": ["The learned potential PET-OMat, first guess at the structure, which DFT may not use (10 atoms): 10 s on 4 vCPUs (Intel Xeon).", "The learned potential PET-OMat, screening and relaxations of candidate slabs, 3 runs (at most 128 atoms): from 41 s (1 face) to 4.3 min (14 faces) on 16 vCPUs, summing to 6.0 min.", "r²SCAN relaxation in a fixed cell, 6 runs (cell with vacuum): from 15 s (30 atoms, 16 k-points, 5 steps) to 2.9 min (60 atoms, 12 k-points, 6 steps) on 16 vCPUs, summing to 5.4 min.", "r²SCAN single point, 5 runs (cell with vacuum): from 7 s (30 atoms, 16 k-points) to 28 s (40 atoms, 12 k-points) on 16 vCPUs (AMD EPYC), summing to 75 s.", "r²SCAN single point, 7 runs: from 3 s (10 atoms, 108 k-points) to 16 s (40 atoms, 6 k-points, cell with vacuum) on 4 vCPUs, summing to 55 s.", "r²SCAN single point with band energies, 3 runs (cell with vacuum): from 14 s (50 atoms, 16 k-points, bands at 14 k-points) to 47 s (60 atoms, 12 k-points, bands at 29 k-points) on 16 vCPUs (AMD EPYC), summing to 1.7 min.", "r²SCAN single point with band energies (10 atoms, 4×4×4 k-mesh, bands at 1 k-point): 2 s on 4 vCPUs (AMD EPYC).", "HSE06 single point with band energies (10 atoms, 4×4×4 k-mesh, bands at 4 k-points): 13 s on 16 vCPUs (Intel Xeon).", "HSE06 single point, 3 runs (cell with vacuum): from 28 s (30 atoms, 9 k-points) to 2.5 min (40 atoms, 6 k-points) on 16 vCPUs (AMD EPYC), summing to 4.4 min.", "Together these used 5.1 vCPU-hours.", "These runs were for 3 cuts of its faces together."]}}